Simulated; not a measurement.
{"material": "amorphous SiO₂/largely crystalline HfO₂ with an oxide layer of 75% Zr and 25% Ti", "family": "dipole layers between amorphous silica and largely crystalline hafnia", "design": {"dopant": "Zr", "codopant": "Ti", "share": 25}, "added_cations_1e14_per_cm2": {"Ti": 1.81, "Zr": 5.44}, "method": "Learned potentials made this structure. NEP89 quenched the two films, and PET-MAD relaxed them, and then, with every mass set to 25 u, melted the middle of the stack at 5000 K, held it at 3200 K for 4.5 ps, cooled it to 1400 K in 9 ps and then to 100 K, and relaxed it. r²SCAN at 500 eV (PAW, Γ point, dipole correction) then relaxed it for up to 12 steps, towards 0.12 eV/Å. Atoms tagged 0 stayed where the potentials put them, and those tagged 2 moved as one body. The undoped stacks' and crystalline oxides' values were calculated beforehand in the DFT code, with the same PAW files. A threshold shift is the vacuum step of a blank, which is the same stack with a layer of HfO₂, less this stack's.", "check_against_measurements": "This method missed its check: for six elements, differences between mean shifts were 0.32 V off, where 0.25 was allowed and predicting no change gives 0.44. That supports a large change's direction, and not its size. The other quantities are unchecked. Measured with Ti alone, in other stacks: about +0.25 V for 1 nm of its oxide (Maeng et al., Applied Physics Letters 96, 082905, 2010). No measured shift was compared for Zr.", "limits": "There is no silicon channel, gate metal or fixed charge, and the layer was put at the interface by hand. The potentials have no explicit long-range electrostatics. PET-MAD's energies favour large dipoles more than r²SCAN's do, so it probably exaggerates differences between layers. The slab's free faces can set its gap. The melt's height is fixed by an assumed volume for each oxide, which the added thickness mostly repeats.", "note": "This is one small glass. Its step scatters from glass to glass by 0.6 to 1.2 V, depending on the layer, so only the mean of many is a prediction. A state's shares are as the DFT code divides it among the atoms, and another division would give other shares.", "zero_of_the_shifts": "The blank only adds HfO₂ to HfO₂, which should shift nothing, yet its vacuum step lies 0.26 ± 0.05 V from that of the stack with no layer, for an unknown cause. So the zero of these shifts is unsure by about that much, and those from the blank were mostly more negative than the measured ones. This layer's mean shift is negative from the blank and positive from the stack with no layer, so the calculation doesn't show which way it moves a threshold.", "threshold_shift_of_all_cells_V": {"mean": -0.047, "standard_error": 0.061, "cells": 127, "mean_from_the_stack_with_no_layer": 0.218}, "r2SCAN": {"vacuum_step_hafnia_less_silica_eV": -0.43, "slab_gap_eV": 3.875, "highest_filled_state_shares": {"O": 0.93, "Si": 0.0, "Hf": 0.06, "Zr": 0.01, "Ti": 0.0}, "lowest_empty_state_shares": {"O": 0.21, "Si": 0.0, "Hf": 0.04, "Zr": 0.06, "Ti": 0.68}, "threshold_shift_V": -1.399, "largest_force_left_eV_per_angstrom": 0.089, "dopants": {"Ti": {"effective_coordination_number": 4.84, "oxygen_bond_angstrom": 1.899, "share_of_its_oxygens_on_Si": 0.09, "share_of_its_oxygens_on_Hf": 0.73}, "Zr": {"effective_coordination_number": 5.04, "oxygen_bond_angstrom": 2.055, "share_of_its_oxygens_on_Si": 0.31, "share_of_its_oxygens_on_Hf": 0.58}}, "Si_O_Si_bridges": 43, "oxygens_on_one_Si": 10, "O_O_bonds": 0}, "structure_from_the_learned_potentials": {"cell_angstrom": [10.5, 10.5, 29.0], "elements": "O O Si O O Si O O O O Si Si O Si O O Si Si Si O Si O O O Si Si O O O O Si Si O O O O Si O O O O O Si O Si Si O Si O O O O Si O O O O O O O O Si O Si Si Si O O Si O O O O O Hf O O O O O O Hf Hf Hf Hf O Hf Hf O O O O O O O Hf O Hf O O O O O O Hf O Hf Hf O O Hf O Hf O O O O O Hf Hf Hf O O Hf O O O Hf O O O Hf Hf O O Hf O O O O Hf Hf O O O O O O Zr Ti O O Zr O Zr O O O Zr Zr Zr O O O O Ti O O", "tags": "100111001101111001110010100101000110100000010100001100010110011111110101211221212111122111112222212112211222112221221111111122221112212212112222111111111111111111111111", "positions_angstrom": [[8.131, 3.552, 12.213], [4.109, 6.675, 7.362], [1.584, 4.051, 7.885], [9.052, 9.41, 12.285], [6.38, 5.155, 11.445], [1.324, 4.204, 11.082], [2.352, 7.379, 5.609], [8.678, 5.124, 7.502], [2.655, 3.43, 11.87], [8.788, 3.38, 9.61], [1.629, 8.667, 6.33], [6.613, 4.016, 12.594], [2.178, 6.312, 14.541], [1.768, 8.94, 9.52], [6.562, 10.344, 12.131], [1.655, 8.47, 7.956], [7.398, 9.168, 8.418], [4.088, 7.604, 11.372], [8.125, 0.229, 12.482], [1.088, 3.359, 14.357], [3.836, 0.393, 6.187], [2.869, 3.189, 7.417], [3.995, 7.898, 12.942], [0.127, 3.354, 7.721], [0.325, 3.811, 15.734], [7.943, 5.652, 6.138], [7.91, 9.407, 5.318], [0.383, 8.96, 10.357], [6.96, 10.434, 7.498], [2.921, 8.23, 10.425], [5.672, 6.67, 7.782], [6.789, 10.482, 5.878], [5.194, 10.15, 5.637], [2.261, 10.466, 9.448], [5.634, 8.069, 11.084], [5.534, 3.272, 6.544], [0.137, 9.403, 11.927], [0.074, 8.82, 5.842], [6.182, 8.06, 8.478], [6.534, 6.389, 6.451], [7.602, 4.289, 5.266], [2.514, 9.981, 5.935], [3.943, 3.288, 6.188], [5.077, 10.187, 9.842], [9.007, 8.393, 6.044], [6.197, 9.536, 10.788], [3.984, 0.674, 7.793], [2.973, 6.073, 6.356], [8.116, 2.613, 7.169], [3.692, 1.853, 5.433], [0.178, 3.033, 11.398], [1.676, 4.303, 9.52], [9.042, 3.619, 8.017], [3.614, 4.779, 5.534], [7.008, 1.477, 5.233], [4.084, 6.08, 10.797], [8.846, 6.849, 5.492], [0.86, 5.496, 11.86], [8.096, 0.744, 13.997], [8.65, 8.45, 7.643], [5.913, 5.393, 8.75], [3.774, 0.49, 9.378], [8.682, 1.274, 11.342], [9.048, 2.819, 11.113], [4.147, 2.907, 11.258], [5.31, 5.187, 10.238], [0.822, 8.275, 12.84], [4.617, 3.751, 9.998], [7.038, 2.917, 6.003], [7.599, 9.541, 9.948], [1.665, 5.462, 7.107], [3.689, 1.524, 10.636], [0.483, 5.97, 23.761], [6.697, 2.343, 19.502], [5.5, 2.143, 17.643], [8.124, 7.711, 21.752], [5.403, 0.716, 21.947], [4.043, 9.402, 20.189], [8.168, 2.459, 23.706], [6.701, 7.966, 17.914], [0.478, 2.47, 23.766], [5.4, 9.351, 18.63], [2.679, 7.706, 19.629], [0.014, 9.514, 18.034], [5.569, 6.132, 17.776], [0.476, 9.473, 23.767], [6.876, 4.211, 23.333], [8.006, 7.683, 19.596], [9.318, 9.378, 19.958], [6.772, 5.95, 19.503], [4.13, 7.757, 18.164], [6.156, 4.119, 17.685], [8.124, 4.208, 21.748], [8.168, 9.456, 23.712], [5.403, 4.216, 21.943], [1.626, 7.721, 23.338], [0.153, 0.718, 21.95], [2.764, 0.619, 19.674], [2.874, 7.727, 21.751], [3.788, 2.542, 19.895], [1.128, 1.543, 19.358], [8.124, 0.708, 21.754], [5.403, 7.719, 21.945], [9.172, 2.507, 20.119], [3.181, 0.329, 16.09], [0.151, 7.72, 21.951], [4.288, 2.466, 22.233], [6.874, 7.711, 23.336], [9.399, 0.78, 18.215], [3.935, 2.185, 16.492], [1.624, 0.721, 23.341], [8.173, 5.955, 23.707], [9.539, 2.465, 22.235], [3.545, 5.216, 17.76], [5.727, 2.464, 23.761], [2.919, 9.472, 23.711], [1.029, 3.969, 18.909], [4.087, 0.359, 18.123], [7.732, 4.128, 19.596], [7.522, 4.122, 15.877], [2.894, 4.421, 19.584], [1.52, 6.085, 19.926], [1.443, 10.396, 16.991], [7.965, 0.674, 19.622], [2.874, 4.219, 21.747], [2.924, 5.971, 23.702], [2.921, 2.474, 23.709], [9.541, 5.965, 22.234], [9.542, 7.048, 14.894], [9.341, 7.523, 17.973], [4.075, 5.994, 20.163], [9.537, 9.468, 22.238], [6.872, 0.711, 23.338], [6.789, 9.435, 20.048], [5.73, 5.964, 23.757], [4.291, 5.968, 22.229], [9.258, 5.956, 20.091], [0.153, 4.216, 21.949], [1.543, 9.408, 19.547], [1.41, 7.471, 17.806], [1.628, 4.218, 23.336], [4.286, 9.468, 22.236], [5.726, 9.464, 23.764], [2.874, 0.725, 21.754], [5.34, 2.943, 12.351], [6.931, 2.154, 16.155], [8.999, 4.162, 18.049], [7.34, 6.044, 16.479], [7.318, 0.053, 15.727], [8.336, 7.642, 16.061], [0.311, 2.536, 16.708], [8.909, 9.461, 16.444], [1.616, 1.903, 13.14], [3.172, 8.68, 15.708], [0.11, 5.802, 18.463], [2.787, 0.907, 14.203], [6.679, 0.325, 17.863], [0.718, 0.37, 12.294], [0.551, 6.536, 13.613], [2.715, 6.655, 16.424], [4.873, 8.289, 14.731], [5.234, 10.208, 15.568], [6.997, 8.49, 15.018], [6.606, 4.421, 14.13], [9.335, 4.161, 15.188], [10.385, 2.495, 18.501], [0.88, 5.169, 16.504], [4.794, 6.625, 15.851]]}, "structure_after_r2SCAN": {"cell_angstrom": [10.5, 10.5, 29.0], "elements": "O O Si O O Si O O O O Si Si O Si O O Si Si Si O Si O O O Si Si O O O O Si Si O O O O Si O O O O O Si O Si Si O Si O O O O Si O O O O O O O O Si O Si Si Si O O Si O O O O O Hf O O O O O O Hf Hf Hf Hf O Hf Hf O O O O O O O Hf O Hf O O O O O O Hf O Hf Hf O O Hf O Hf O O O O O Hf Hf Hf O O Hf O O O Hf O O O Hf Hf O O Hf O O O O Hf Hf O O O O O O Zr Ti O O Zr O Zr O O O Zr Zr Zr O O O O Ti O O", "tags": "100111001101111001110010100101000110100000010100001100010110011111110101211221212111122111112222212112211222112221221111111122221112212212112222111111111111111111111111", "positions_angstrom": [[8.121, 3.506, 12.154], [4.109, 6.675, 7.362], [1.584, 4.051, 7.885], [8.981, 9.306, 12.22], [6.318, 5.104, 11.468], [1.298, 4.126, 11.052], [2.352, 7.379, 5.609], [8.678, 5.124, 7.502], [2.653, 3.427, 11.831], [8.77, 3.35, 9.593], [1.629, 8.667, 6.33], [6.597, 3.919, 12.569], [2.119, 6.129, 14.394], [1.73, 8.917, 9.515], [6.526, 10.309, 12.125], [1.655, 8.47, 7.956], [7.398, 9.168, 8.418], [4.048, 7.544, 11.314], [8.104, 0.153, 12.449], [1.076, 3.158, 14.214], [3.836, 0.393, 6.187], [2.869, 3.189, 7.417], [3.905, 7.746, 12.883], [0.127, 3.354, 7.721], [0.258, 3.562, 15.568], [7.943, 5.652, 6.138], [7.91, 9.407, 5.318], [0.33, 8.866, 10.311], [6.96, 10.434, 7.498], [2.896, 8.212, 10.388], [5.672, 6.67, 7.782], [6.789, 10.482, 5.878], [5.194, 10.15, 5.637], [2.209, 10.45, 9.431], [5.589, 8.043, 11.064], [5.534, 3.272, 6.544], [0.067, 9.277, 11.888], [0.074, 8.82, 5.842], [6.182, 8.06, 8.478], [6.534, 6.389, 6.451], [7.602, 4.289, 5.266], [2.514, 9.981, 5.935], [3.943, 3.288, 6.188], [5.031, 10.182, 9.854], [9.007, 8.393, 6.044], [6.152, 9.511, 10.782], [3.984, 0.674, 7.793], [2.973, 6.073, 6.356], [8.116, 2.613, 7.169], [3.692, 1.853, 5.433], [0.181, 2.919, 11.316], [1.692, 4.282, 9.506], [9.042, 3.619, 8.017], [3.614, 4.779, 5.534], [7.008, 1.477, 5.233], [4.051, 6.041, 10.694], [8.846, 6.849, 5.492], [0.745, 5.401, 11.788], [8.121, 0.617, 13.976], [8.65, 8.45, 7.643], [5.913, 5.393, 8.75], [3.725, 0.464, 9.371], [8.651, 1.208, 11.312], [9.04, 2.745, 11.08], [4.127, 2.879, 11.214], [5.297, 5.136, 10.218], [0.738, 8.152, 12.808], [4.625, 3.693, 9.944], [7.038, 2.917, 6.003], [7.56, 9.538, 9.948], [1.665, 5.462, 7.107], [3.597, 1.502, 10.626], [0.397, 5.684, 23.585], [6.605, 2.058, 19.398], [5.366, 1.887, 17.559], [8.037, 7.425, 21.576], [5.317, 0.43, 21.772], [3.954, 9.126, 20.018], [8.082, 2.174, 23.531], [6.624, 7.706, 17.755], [0.392, 2.184, 23.59], [5.315, 9.074, 18.474], [2.587, 7.433, 19.469], [-0.078, 9.263, 17.877], [5.471, 5.854, 17.653], [0.39, 9.187, 23.592], [6.789, 3.925, 23.158], [7.919, 7.404, 19.438], [9.236, 9.117, 19.778], [6.693, 5.699, 19.364], [4.046, 7.473, 18.023], [6.052, 3.85, 17.63], [8.037, 3.923, 21.573], [8.081, 9.17, 23.537], [5.316, 3.93, 21.768], [1.539, 7.435, 23.163], [0.067, 0.432, 21.774], [2.665, 0.336, 19.51], [2.787, 7.441, 21.576], [3.719, 2.262, 19.677], [1.038, 1.269, 19.191], [8.037, 0.422, 21.578], [5.316, 7.433, 21.77], [9.091, 2.248, 19.933], [3.092, 0.096, 15.956], [0.064, 7.435, 21.776], [4.201, 2.18, 22.057], [6.788, 7.425, 23.161], [9.298, 0.532, 18.03], [3.816, 1.955, 16.395], [1.537, 0.435, 23.166], [8.086, 5.669, 23.531], [9.452, 2.179, 22.06], [3.44, 4.94, 17.59], [5.64, 2.178, 23.585], [2.833, 9.186, 23.536], [0.919, 3.706, 18.735], [3.986, 0.069, 17.959], [7.627, 3.852, 19.438], [7.51, 3.848, 15.856], [2.793, 4.139, 19.403], [1.435, 5.804, 19.761], [1.341, 10.145, 16.824], [7.874, 0.403, 19.462], [2.788, 3.933, 21.572], [2.838, 5.685, 23.526], [2.835, 2.188, 23.534], [9.454, 5.679, 22.059], [9.432, 6.809, 14.826], [9.251, 7.243, 17.819], [3.992, 5.699, 19.977], [9.45, 9.182, 22.063], [6.786, 0.425, 23.163], [6.703, 9.151, 19.896], [5.644, 5.678, 23.582], [4.205, 5.682, 22.054], [9.177, 5.658, 19.909], [0.066, 3.93, 21.774], [1.458, 9.139, 19.377], [1.328, 7.202, 17.659], [1.542, 3.932, 23.161], [4.2, 9.182, 22.061], [5.639, 9.178, 23.589], [2.787, 0.439, 21.579], [5.336, 2.846, 12.281], [6.825, 1.916, 16.083], [8.856, 3.868, 17.831], [7.243, 5.769, 16.385], [7.244, -0.15, 15.639], [8.21, 7.394, 15.98], [0.252, 2.285, 16.536], [8.814, 9.203, 16.335], [1.653, 1.736, 12.994], [3.126, 8.452, 15.633], [0.034, 5.542, 18.294], [2.782, 0.691, 14.048], [6.582, 0.064, 17.744], [0.654, 0.245, 12.212], [0.455, 6.394, 13.552], [2.655, 6.409, 16.28], [4.827, 8.079, 14.648], [5.166, 10.004, 15.456], [6.919, 8.276, 14.912], [6.579, 4.237, 14.115], [9.267, 3.872, 15.018], [10.298, 2.216, 18.324], [0.781, 4.928, 16.33], [4.722, 6.387, 15.724]]}, "run_times": ["melt and quench of 2 cells with the learned potential PET-MAD, 64 runs (168 atoms): 2,771 to 4,837 s each on 4 vCPUs (AMD EPYC, Intel Xeon).", "r²SCAN relaxation, 128 runs (168 atoms): 106 to 725 s each on 16 vCPUs (AMD EPYC, Intel Xeon).", "HSE06 single point, 4 runs (168 atoms): 511 to 561 s each on 16 vCPUs (AMD EPYC)."]}